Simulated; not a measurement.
{"formula": "HgGeF3", "space_group": "P-1", "property": "effective masses", "method": {"name": "r²SCAN+rVV10 without spin–orbit coupling or phonons, as the bare bands' conductivity masses, averaged over each edge's carriers at 300 K", "program": "The DFT code and BoltzTraP2 26.3.1", "known_error": "In our tests against HSE06 with spin–orbit coupling, r²SCAN's mean masses were 8% off for the electrons of 12 semiconductors and 13% off for the holes of nine, which were mostly too light."}, "notes": ["A carrier's mass is the harmonic mean over directions.", "The distance to the next band is the least at one k-point, among the states within 0.1 eV of the edge.", "Spin–orbit coupling on its heavy atoms can change the masses markedly.", "Coordinates of k are in the reciprocal axes of the conventional cell.", "The remaining notes are on the crystal's structure and ground state.", "The gap of a halide in r²SCAN+rVV10 is typically 25 to 35% too narrow, by our tests.", "With spin–orbit coupling a gap in r²SCAN+rVV10 is usually too narrow, so it needn't be nearer the real one than the gap without."], "caution": "The crystal's structure or ground state is in some doubt; see the notes after the results.", "structure": {"cell": {"a": 6.062, "b": 6.607, "c": 5.801, "alpha": 75.94, "beta": 59.71, "gamma": 68.51}, "sites": [["Hg", "1a", 0, 0, 0], ["Hg", "1b", 0, 0, 0.5], ["Ge", "2i", 0.2578, 0.2711, 0.2649], ["F", "2i", 0.0882, 0.5453, 0.2332], ["F", "2i", 0.4775, 0.2325, -0.074], ["F", "2i", 0.5297, 0.7184, 0.6237]], "relaxed_in": "r²SCAN+rVV10", "starting_structure": "a calculated one from the Alexandria database"}, "values": {"electron_mass_mₑ": 0.27, "electron_masses_by_direction_mₑ": {"at 5° from c": 0.098, "at 27° from [11−1]": 1.4, "at 15° from the normal to the ac plane": 4.0}, "electron_density_of_states_mass_mₑ": 0.77, "effective_density_of_conduction_states_at_300_K_per_cm3": 1.7e+19, "conduction_bottom_at": "zone-boundary point k = (0.5, 0, 0)", "distance_to_the_next_conduction_band_eV": 0.83, "hole_mass_mₑ": 0.24, "hole_masses_by_direction_mₑ": {"at 3° from c": 0.087, "at 11° from b": 1.2, "normal to the bc plane": 7.3}, "hole_density_of_states_mass_mₑ": 0.88, "effective_density_of_valence_states_at_300_K_per_cm3": 2.1e+19, "valence_top_at": "Γ", "distance_to_the_next_valence_band_eV": 2.43}, "ground_state": {"method": "r²SCAN+rVV10", "program": "dft", "energy_above_hull_meV_per_atom": 58, "magnetic_order": "none"}, "notes_on_the_results": {"notes": ["The remaining notes are on the crystal's structure and ground state.", "The crystal's relaxation moved far from the starting structure."]}, "run_times": {"this_property": ["r²SCAN+rVV10 single point with band energies, 5 runs (10 atoms, 60 k-points): from 6 s (bands at 148 k-points) to 11 s (bands at 268 k-points) on 16 vCPUs (Intel Xeon), summing to 46 s.", "BoltzTraP2, band interpolation and Boltzmann transport (10 atoms, 2 bands, 677 irreducible k-points): 8 s on 4 vCPUs (Intel Xeon).", "Together these used 13 vCPU-minutes."]}}